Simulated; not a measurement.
{"formula": "NbVCo", "space_group": "Imma", "property": "altermagnetism and spin splitting", "method": {"name": "r²SCAN", "program": "The DFT code and BoltzTraP2 26.3.1", "known_error": "Its classing of a given order agreed with a second analysis for all 137 antiferromagnets in our tests, and r²SCAN overstated the largest splitting by 40% in the one metal that we set against photoemission (Yang et al., arXiv:2405.12575)."}, "notes": ["The remaining notes are on the crystal's structure and ground state.", "r²SCAN puts the magnetic metals Cr, Fe and Co too low in energy beside many of their compounds, so one that has been made can seem unstable, most of all where that element is among its competing phases.", "r²SCAN can give a metal moments that are too large, or that the real one lacks, and can choose the wrong order."], "structure": {"cell": {"a": 4.818, "b": 5.018, "c": 6.834}, "sites": [["Nb", "4e", 0, 0.25, 0.6229], ["V", "4c", 0.25, 0.25, 0.25], ["Co", "4a", 0, 0, 0]], "relaxed_in": "r²SCAN", "starting_structure": "a calculated one from the Alexandria database"}, "values": {"is_altermagnet": true, "largest_spin_moment_within_a_sphere_μB": 0.79, "wave_type": "d", "mean_splitting_in_the_top_1_eV_of_filled_states_eV": 0.064, "mean_splitting_in_the_bottom_1_eV_of_empty_states_eV": 0.094, "largest_splitting_in_those_filled_states_eV": 0.471, "largest_spin_polarisation_of_a_current_percent": 7, "is_clearly_below_other_sorts_of_order": false, "best_other_order_less_best_altermagnet_meV_per_magnetic_atom": null}, "ground_state": {"method": "r²SCAN", "program": "dft", "energy_above_hull_meV_per_atom": 20, "magnetic_order": "antiferromagnetic"}, "notes_on_the_results": {"notes": ["In the calculated order, spins are opposed in all of the Co–Co pairs at 2.51 Å. The real crystal's pattern can be another.", "It is an altermagnet, of d-wave type. No translation or inversion takes one spin's atoms to the other's, but a twofold rotation does. So the two spins' bands are split, with a sign that changes across two surfaces through Γ. Of the orders that were searched, the best that isn't an altermagnet came out no higher than it. That compares the best order of each sort on the structure and k-points of the search's rougher runs, and so leaves out what each gains by relaxing. An order that alternates from cell to cell is no altermagnet. For each of the 4 distinct ways to double the cell, the one that is most like this order was also run, with no atom moved from this order's own relaxed structure. The lowest of those, which alternates across the (011) planes, lies within 4 meV per Co of it, which is too close to rank.", "The splittings leave out spin–orbit coupling, and are between each band and the same band of the other spin at its k-point. A mean splitting is over a mesh of 1,009 k-points that is skewed to keep off the planes where symmetry allows no splitting. The largest splitting found in the top 1 eV of the filled states is 0.47 eV, between −1.46 and −0.99 eV from the Fermi level, at a point near k = (0.09, 0.35, 0.27). Bands are paired in order of energy, which understates a splitting where they cross. By BoltzTraP2, at 300 K and with one relaxation time for both spins, a current is polarised by up to 7%, one way along [0 3 2] and the other way along [0 3 −2]. Here k is in the reciprocal axes of the conventional cell."]}, "run_times": {"this_property": ["r²SCAN single point with band energies (6 atoms, 10×10×10 k-mesh, bands at 504 k-points, spin-polarised): 25 s on 16 vCPUs (Intel Xeon).", "BoltzTraP2, band interpolation and Boltzmann transport for one spin (6 atoms, 6 bands, 744 irreducible k-points): 4 s on 16 vCPUs (AMD EPYC).", "r²SCAN single point, 2 runs (spin-polarised): 13 s (6 atoms, 8×8×8 k-mesh) and 24 s (12 atoms, 256 k-points) on 4 vCPUs (AMD EPYC).", "r²SCAN single point, 3 runs (12 atoms, 256 k-points, spin-polarised): 14 to 64 s each on 16 vCPUs (Intel Xeon), summing to 1.8 min.", "Together these used 39 vCPU-minutes."]}}